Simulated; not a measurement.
{"material": "P2₁/c HfO₂(10-1) on Im-3m Mo(110)", "what": "A dielectric film's permittivity, and the inverse capacitance of its ideal interface, calculated in r²SCAN+rVV10", "check_against_measurements": "The interface capacitance from this method failed its check against measurements, so it is only an ideal, abrupt interface's and shouldn't be taken for a real device's. On six measured capacitors it did worse than guessing, being about 60 m²/F too low for two of amorphous Al₂O₃, for which sapphire stood in, and from 7 too low to 9 too high for the others. The permittivities were far better than guessing, but also missed the bars that were set beforehand: the static one through a few crystals with soft modes, and the electronic one narrowly.", "cell": {"method": "Both lattices are from r²SCAN+rVV10 in VASP, and the electrode is strained to fit the film. This is the pair's smallest fit, whose faces needn't be those that would grow. The learned potential PET-MAD, with D3's dispersion, relaxed 32 placings and chose the endings and how the two lie. r²SCAN+rVV10 in our DFT code then relaxed the stack to 0.01 eV/Å, within any symmetry that it nearly had, and with the electrode's last 3 Å held where that potential left it. The DFT runs have no spin. It wasn't searched for unstable modes, and nothing tests whether the two would react.", "film": {"bulk_lattice_lengths_A": [5.093, 5.17, 5.267], "atoms": 144, "thickness_between_outer_atoms_A": 23.7, "plane_at_the_interface_before_relaxing": "2 O"}, "electrode": {"bulk_lattice_lengths_A": [3.149, 3.149, 3.149], "atoms": 50, "thickness_between_outer_atoms_A": 9.1, "plane_at_the_interface_before_relaxing": "10 Mo", "strain_in_the_plane": "+4.0% and −5.0%"}, "shortest_distance_across": "2.02 Å, from the electrode's Mo to the film's O"}, "definitions": "The permittivity is along the film's normal. For a film of thickness t, 1/C per area is t/(ε ε₀) plus this one interface's inverse capacitance, and a capacitor's other interface adds its own. t counts from where the film would begin if all its atoms had the density of its middle, and each Å by which that plane is moved into the film adds 11.29/ε m²/F. A negative value only means that the film acts thinner than t. The added oxide thickness is the same quantity in Å of SiO₂. The electrode's imperfect screening is included. A small part of that, the Fermi level's rise within its bands, was worked out from its levels outside the program. Here t counts from 1.34 Å above the electrode's highest atom. Our DFT code's own output counts t from the input's dielectric_boundary, midway between the two sides, and lacks that small part, so it prints another value.", "with_relaxed_ions": {"method": "r²SCAN+rVV10, on 3×3 k-points with 0.15 eV of Gaussian smearing. A charged sheet over the film draws in 3×10¹² electrons per cm², and the values come from a straight line through the potential's change in the film. The ions relax in its field, at 0 K, with the film free along its normal and in shear but clamped in its plane. Constant forces cancel those that the first relaxation left.", "program": "Our DFT code (PAW, 500 eV)", "known_error": "The permittivity was a median of 4% from measurements at room temperature, on 39 crystals, but four of the five measured above 30 came out 18 to 110% too high. The inverse capacitance failed its check, and in trials on about 40 stacks a thicker film, a tighter relaxation or an electrode's finer k-mesh moved it by up to 0.8 m²/F, but for one that then fell into another structure.", "warnings": ["Some of these results are doubtful; see the notes after them."], "errors_from_the_lines_bend_and_any_leak_alone": {"permittivity": 0.2, "inverse_capacitance_m2_per_F": 0.1}, "static_permittivity": 16.2, "inverse_interface_capacitance_m2_per_F": -0.4, "added_oxide_thickness_A": -0.1, "notes_on_the_results": {"warnings": ["The gate stack's results may be inaccurate because the permittivity varies by 1.3% near the middle of the film. Use a thicker film of one material."]}}, "with_frozen_ions": {"method": "r²SCAN+rVV10, on 3×3 k-points with 0.15 eV of Gaussian smearing. A charged sheet over the film draws in 3×10¹² electrons per cm², and the values come from a straight line through the potential's change in the film. The ions are frozen.", "program": "Our DFT code (PAW, 500 eV)", "known_error": "The permittivity was 5% too high on average, against 36 measured crystals. This inverse capacitance wasn't compared with measurements. A k-mesh twice as fine moved it by up to 0.3 m²/F on ten electrodes. VASP repeated it within 0.5 on five of the six stacks that had a value in both codes.", "errors_from_the_lines_bend_and_any_leak_alone": {"permittivity": 0.006, "inverse_capacitance_m2_per_F": 0.04}, "electronic_permittivity": 4.43, "inverse_interface_capacitance_m2_per_F": -0.9, "added_oxide_thickness_A": -0.3}, "bulk_crystal": {"method": "The dielectric response of the film's bulk crystal in r²SCAN+rVV10, along the film's normal, at 0 K and in a fixed cell", "program": "our DFT code", "known_error": "Against measurements, the electronic value was 5% too high on average (41 crystals). The static one was a median of 5% off (43), but up to 60% too high where a mode is soft, and over three times too high in rutile.", "pressure_at_this_lattice_GPa": 0.5, "static_permittivity": 16.1, "electronic_permittivity": 4.43}, "structure": {"about": "As relaxed above. The first 144 atoms are the film's.", "cell_in_the_plane_A": [[5.17, 6.701], [-5.17, 6.701]], "symbols": "O Hf O O Hf O O Hf O O Hf O O Hf O O Hf O O Hf O O Hf O O Hf O O Hf O O Hf O O Hf O O Hf O O Hf O O Hf O O Hf O O Hf O O Hf O O Hf O O Hf O O Hf O O Hf O O Hf O O Hf O O Hf O O Hf O O Hf O O Hf O O Hf O O Hf O O Hf O O Hf O O Hf O O Hf O O Hf O O Hf O O Hf O O Hf O O Hf O O Hf O O Hf O O Hf O O Hf O O Hf O O Hf O O Hf O O Hf O O Hf O Mo Mo Mo Mo Mo Mo Mo Mo Mo Mo Mo Mo Mo Mo Mo Mo Mo Mo Mo Mo Mo Mo Mo Mo Mo Mo Mo Mo Mo Mo Mo Mo Mo Mo Mo Mo Mo Mo Mo Mo Mo Mo Mo Mo Mo Mo Mo Mo Mo Mo", "positions_A": "-0.07 9.06 40.13; -0.11 10.82 39.15; 4.01 6.08 39.26; 1.27 5.72 39.01; 0.14 0.86 38.82; 0.68 2.98 37.79; -1.86 10.57 38.21; 2.79 5.87 37.56; -1.31 7.84 37.36; -3.77 7.41 37.08; -2.73 9.35 36.82; 1.95 4.62 36.14; 4.49 5.65 36.27; -0.15 7.58 35.49; -1.18 9.56 35.35; 1.30 2.39 35.03; 0.28 4.38 34.98; 0.84 6.32 34.26; -1.74 7.38 34.23; -2.31 9.34 33.50; -1.26 11.30 33.40; 1.41 4.14 33.11; 2.44 6.09 32.99; -3.31 8.04 32.30; -0.74 9.12 32.23; -0.14 11.07 31.56; 3.99 6.34 31.43; 1.32 5.86 31.14; 0.28 1.13 31.01; 0.89 3.08 30.35; -1.70 10.86 30.25; 2.87 6.10 29.58; -1.26 8.08 29.45; -3.76 7.60 29.17; -2.73 9.57 29.04; 1.84 4.82 28.38; 4.42 5.90 28.27; -0.14 7.84 27.61; -1.18 9.82 27.47; 1.32 2.64 27.20; 0.29 4.61 27.07; 0.89 6.55 26.41; -1.69 7.64 26.29; -2.30 9.58 25.64; -1.26 11.56 25.50; 1.41 4.38 25.23; 2.44 6.35 25.09; -3.34 8.29 24.44; -0.76 9.38 24.32; -0.14 11.33 23.66; 3.99 6.59 23.52; 1.32 6.12 23.26; 0.29 1.39 23.12; 0.90 3.33 22.47; 3.48 4.41 22.34; 2.85 6.36 21.68; -1.26 8.32 21.54; -3.75 7.87 21.29; 2.44 3.14 21.14; 1.80 5.06 20.48; 4.39 6.17 20.37; -0.14 8.10 19.70; -1.16 10.02 19.60; 1.35 2.90 19.22; 0.29 4.88 19.06; -4.25 6.80 18.61; -1.57 7.97 18.23; -2.31 9.89 17.72; 3.78 5.06 17.81; 1.32 4.55 17.15; 2.54 6.60 17.30; -3.35 8.39 16.41; -0.07 2.36 40.13; -0.11 4.12 39.15; -1.16 6.08 39.26; -3.90 5.72 39.01; 0.14 7.56 38.82; 0.68 9.69 37.79; -1.86 3.87 38.21; -2.38 5.87 37.56; 3.86 7.84 37.36; 1.40 7.41 37.08; 2.44 9.35 36.82; -3.22 4.62 36.14; -0.68 5.65 36.27; -0.15 0.88 35.49; -1.18 2.85 35.35; 1.30 9.09 35.03; 0.28 11.08 34.98; -4.33 6.32 34.26; 3.43 7.38 34.23; 2.86 9.34 33.50; -1.26 4.60 33.40; 1.41 10.84 33.11; -2.73 6.09 32.99; 1.86 8.04 32.30; -0.74 2.42 32.23; -0.14 4.37 31.56; -1.18 6.34 31.43; -3.85 5.86 31.14; 0.29 7.83 31.01; 0.89 9.78 30.35; -1.70 4.16 30.25; -2.30 6.10 29.58; 3.91 8.08 29.45; 1.41 7.60 29.17; 2.44 9.57 29.04; -3.33 4.82 28.38; -0.75 5.90 28.27; -0.14 1.14 27.61; -1.18 3.12 27.47; 1.32 9.34 27.20; 0.29 11.31 27.07; -4.27 6.55 26.41; 3.48 7.64 26.29; 2.87 9.58 25.64; -1.26 4.86 25.50; 1.41 11.08 25.23; -2.73 6.35 25.09; 1.83 8.29 24.44; -0.76 2.68 24.32; -0.14 4.62 23.66; -1.18 6.60 23.52; -3.85 6.12 23.25; 0.28 8.09 23.12; 0.90 10.03 22.47; -1.68 4.43 22.34; -2.29 6.35 21.67; 3.90 8.34 21.56; 1.40 7.86 21.27; 2.44 9.84 21.15; -3.36 5.06 20.50; -0.80 6.18 20.28; -0.13 1.42 19.75; -1.13 3.41 19.62; 1.35 9.60 19.28; 0.24 11.57 19.15; 0.96 6.81 18.52; 3.62 7.99 18.34; -2.29 3.27 17.81; -1.31 5.11 17.66; 1.33 11.31 17.30; -2.74 6.53 17.34; 2.12 8.62 16.50; 3.55 6.58 6.00; 2.25 7.58 8.17; 3.55 6.57 10.43; 2.22 7.61 12.65; 3.66 6.51 14.64; 0.96 3.23 6.00; -0.33 4.23 8.17; 0.96 3.23 10.41; -0.35 4.23 12.70; 0.87 3.23 15.14; -1.63 2.56 6.00; 2.25 10.26 8.17; -1.62 2.56 10.43; 2.24 10.26 12.74; -1.57 2.53 14.93; 0.96 5.91 6.00; -0.33 6.91 8.17; 0.96 5.90 10.42; -0.34 6.91 12.68; 1.03 5.82 14.83; -1.63 5.24 6.00; -2.92 6.24 8.17; -1.63 5.23 10.43; -2.91 6.22 12.74; -1.53 5.18 14.89; 0.96 11.27 6.00; -0.33 12.27 8.17; 0.97 11.27 10.42; -0.31 12.28 12.59; 0.98 11.33 15.13; 0.96 8.59 6.00; -0.33 9.59 8.17; 0.97 8.59 10.43; -0.30 9.62 12.69; 0.92 8.49 14.90; -1.63 7.92 6.00; -2.92 8.92 8.17; -1.62 7.91 10.44; -2.90 8.93 12.71; -1.62 8.06 14.90; -4.21 7.25 6.00; -0.33 1.55 8.17; -4.20 7.26 10.42; -0.28 1.59 12.68; -4.25 7.23 14.84; -1.63 10.60 6.00; 2.25 4.90 8.17; -1.63 10.59 10.42; 2.20 4.87 12.66; -1.49 10.66 14.78"}, "run_times": ["structure search with the learned potential PET-MAD and D3 (194 atoms): 422 s on 16 vCPUs (AMD EPYC).", "r²SCAN+rVV10 relaxation of the stack in our DFT code (194 atoms): 819 s on 32 vCPUs (AMD EPYC).", "r²SCAN+rVV10 gating of the stack with frozen ions in our DFT code (194 atoms): 918 s on 32 vCPUs (AMD EPYC).", "r²SCAN+rVV10 gating of the stack with relaxed ions in our DFT code (194 atoms): 5,828 s on 60 vCPUs (Intel Xeon).", "r²SCAN+rVV10 dielectric response of the bulk crystal in our DFT code (12 atoms): 84 s on 16 vCPUs (AMD EPYC)."]}